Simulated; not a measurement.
{"material": "amorphous Si₆₅Y₂₁Ta₁₄ oxynitride with 11% N", "family": "silicate, aluminate and oxynitride glasses", "design": {"Al": 0, "Mg": 0, "Sr": 0, "La": 0, "Y": 21, "Sc": 0, "Ta": 14, "Ti": 0, "nitrogen": 11}, "nominal_atomic_percent": {"Si": 22.71, "Y": 7.34, "Ta": 4.89, "O": 57.91, "N": 7.16}, "method": "A learned potential (a NEP fitted to r²SCAN) cooled 16 melts of about 400 atoms from 3911 K at 7 K/ps in LAMMPS. Anions were kept from pairing in the melts, and any percentage of N in the name is of the anions. The densities and neighbours are the potential's, at 300 K, over the 16 that stayed amorphous. The mean coordination counts the anions around a cation, which lie within 2.1 Å of Si, 2.6 Å of Ta and 3 Å of Y, or 0.1 Å more for nitrogen. The neighbours are counted in the same way. The rest are means over small cells, which the potential quenched faster. r²SCAN in the DFT code relaxed the atoms without spin, in a cell whose volume the potential had set, and HSE06 was run on the result. A gap lies between a cell's highest filled and lowest empty levels at Γ, so tail and defect states count. The formation energy is from the elements' crystals and O₂ and N₂ molecules, with no correction. The quench is many orders of magnitude faster than any real melt's, and the glass has no hydrogen or pores, so a deposited film may be denser or lighter. This composition may crystallise, unmix or lose nitrogen when it is really melted.", "check_against_measurements": {"summary": "This method's density was compared with 56 measurements on bulk silicate, aluminate and oxynitride glasses, of which 23 were new after the potential's last refit. It was 4% low on average and 11% low at worst, in the only glass with Ta, and a change between two glasses was off by 3.7% (root mean square). Only one glass had Ti, and every one with nitrogen also had Mg, Sr, Sc, Y or La. The number density is the same quantity over the known mean mass, so it has the same errors. No deposited film was compared, and nor was any gap, formation energy or coordination number.", "properties": {"density": {"bar": "met", "least_change_taken_as_resolved": "8%"}, "number density": {"bar": "met", "least_change_taken_as_resolved": "8%"}}}, "density_g_per_cm3": {"mean": 3.753, "standard_error": 0.021}, "atoms_per_nm3": {"mean": 70.6, "standard_error": 0.383}, "mean_coordination": {"mean": 4.671, "standard_error": 0.011}, "formation_energy_ev_per_atom": {"mean": -2.837, "standard_error": 0.004}, "r2scan_gap_ev": {"mean": 3.423, "standard_error": 0.159}, "hse06_gap_ev": {"mean": 4.413, "standard_error": 0.168}, "each_glass_density_g_per_cm3": [3.732, 3.727, 3.625, 3.922, 3.751, 3.775, 3.803, 3.728, 3.752, 3.706, 3.591, 3.793, 3.924, 3.74, 3.738, 3.733], "neighbours": {"Si": {"O": {"number": 3.413, "distance_angstrom": 1.636}, "N": {"number": 0.594, "distance_angstrom": 1.715}}, "Ta": {"O": {"number": 4.422, "distance_angstrom": 1.993}, "N": {"number": 0.869, "distance_angstrom": 2.003}}, "Y": {"O": {"number": 5.704, "distance_angstrom": 2.366}, "N": {"number": 0.614, "distance_angstrom": 2.478}}}, "small_cells": {"asked": 6, "relaxed": 6, "with_hse06": 6, "whose_relaxation_ended_early": 0, "with_crystalline_order": 0}, "run_times": ["a learned potential's quench at 7 K/ps in LAMMPS, 4 melts to a run, 4 runs (398 to 401 atoms): 3,518 to 3,963 s each on 4 vCPUs (AMD EPYC).", "a learned potential's quench of 6 small cells in LAMMPS (80 atoms): 219 s on 4 vCPUs (AMD EPYC).", "r²SCAN relaxation, 6 runs (80 to 83 atoms): 29 to 152 s each on 16 vCPUs (AMD EPYC, Intel Xeon).", "r²SCAN single point, 6 runs (80 to 83 atoms): 11 to 19 s each on 16 vCPUs (Intel Xeon).", "HSE06 single point, 6 runs (80 to 83 atoms): 19 to 42 s each on 16 vCPUs (Intel Xeon)."]}